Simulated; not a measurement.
{"formula": "Ti3AlC2", "space_group": "P6_3/mmc", "property": "the optical frequencies, with the atoms that move in each", "method": {"name": "lattice dynamics at Γ, starting from the crystal as relaxed in HSE06+D3", "program": "our DFT code", "run_in": "HSE06+D3", "as_run": ["Our DFT code calculated the vibrations at Γ from displacements in HSE06+D3, for the relaxed crystal. No second code here has checked a metal's vibrations in a hybrid."], "in_general": "The harmonic frequencies at the zone centre of the primitive cell are calculated in the ground state's own method and magnetic order, for a metal or an insulator. They leave out the longitudinal shift, anharmonicity and the rest of the zone, so they can't show that a crystal is stable. Against 15 or more crystals' measurements, r²SCAN's and HSE06's highest frequency was typically 2 or 3% off, more if soft. Our DFT code gives the force constants, or VASP the forces on displaced atoms, from which our own scripts take them. The scripts impose the crystal's symmetry and the acoustic sum rule, and find the modes."}, "notes": ["Our DFT code calculated the vibrations at Γ from displacements in HSE06+D3, for the relaxed crystal. No second code here has checked a metal's vibrations in a hybrid."], "structure": {"cell": {"a": 3.016, "c": 18.243}, "sites": [["Ti", "2a", 0, 0, 0], ["Ti", "4f", "1/3", "2/3", 0.1283], ["Al", "2b", 0, 0, 0.25], ["C", "4f", "1/3", "2/3", 0.5698]], "relaxed_in": "HSE06+D3", "starting_structure": "a calculated one from the Materials Project"}, "values": {"lowest_optical_vibration_at_Γ_in_cm⁻¹": 85, "highest_vibration_at_Γ_without_the_longitudinal_shift_in_cm⁻¹": 722}, "notes_on_the_results": {"notes": ["Optical vibrations at Γ in cm⁻¹, each with the element that has the largest share of its kinetic energy: 85 (×2, 86% Ti), 128 (87% Ti), 138 (×2, 59% Al), 188 (×2, 84% Al), 199 (×2, 92% Ti), 213 (52% Ti), 223 (×2, 54% Ti), 294 (94% Ti), 304 (×2, 100% Ti), 306 (×2, 97% Ti), 318 (73% Al), 384 (57% Al), 431 (97% Ti), 452 (83% Ti), 589 (83% C), 604 (84% C), 670 (×2, 92% C), 672 (×2, 92% C), 677 (×2, 85% C), 678 (×2, 85% C), 718 (93% C), 722 (94% C).", "Each element's frequency in cm⁻¹, if one of its atoms moved in every primitive cell, all in step, with the other atoms held, as a root mean square over sites and directions: Ti 306, Al 235 and C 635. That leaves out the forces between an atom and its own copies, the nearest 3.0 Å away, so an atom that moved alone could be far faster. The root mean square of all the frequencies at Γ, with the three acoustic ones as zero, is 436 cm⁻¹."]}, "run_times": {"this_calculation": ["Our DFT code, HSE06+D3 finite-difference Γ-point phonons with their ground state (12 atoms, 768 k-points): 21 min on 32 vCPUs (AMD EPYC).", "Our DFT code, r²SCAN+rVV10 single point with band energies (12 atoms, 507 k-points, bands at 162 k-points): 5 s on 16 vCPUs (AMD EPYC).", "Together these used 11 vCPU-hours."]}}